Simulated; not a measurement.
{"formula": "In8GaSn5", "space_group": "I-4", "property": "plasma frequency and Fermi velocity", "method": {"name": "r²SCAN", "program": "The DFT code and BoltzTraP2 26.3.1", "known_error": "In our tests on 28 metals, its plasma frequencies missed the measured ones by 13% in the median and were mostly too high, most of all in the magnets Fe and FeSn, at 1.7 and 2.6 times the measured."}, "notes": ["BoltzTraP2 interpolated the bands from 1596 irreducible k-points. The sums over the Fermi surface are at 300 K, without spin–orbit coupling. The plasma frequency is Drude's, unscreened. All electrons are taken to have one mean free path λ, which isn't calculated. Correlations that make electrons heavier are left out.", "The remaining notes are on the crystal's structure and ground state.", "r²SCAN puts grey tin, the reference for Sn, about 0.1 eV per atom too far below white tin, the metal (against the real difference in Mehl et al., arXiv:2010.07168). So a metal's formation energy can be about 0.1 eV too high for each Sn atom, as our fit to measured intermetallics also finds, with a wide scatter. That changes its energy above the hull only where elemental Sn is a competing phase."], "caution": "The crystal's structure or ground state is in some doubt; see the notes after the results.", "values": {"plasma_frequency_eV": 4.88, "rms_fermi_velocity_1e5_m_per_s": 7.0, "resistivity_times_mean_free_path_1e-16_ohm_m2": 15.3, "lowest_plasma_frequency_eV": 4.6, "highest_plasma_frequency_eV": 5.4, "resistivity_times_mean_free_path_along_best_axis_1e-16_ohm_m2": 13.6, "resistivity_times_mean_free_path_along_worst_axis_1e-16_ohm_m2": 16.3}, "structure": {"cell": {"a": 9.577, "c": 8.36}, "sites": [["In", "8g", -0.0007, 0.1643, 0.3002], ["In", "8g", 0.1085, 0.2955, 0.9638], ["Ga", "2a", 0, 0, 0], ["Sn", "2c", 0, 0.5, 0.25], ["Sn", "8g", 0.1147, 0.3089, 0.5964]], "relaxed_in": "r²SCAN", "starting_structure": "a calculated one from the Alexandria database"}, "ground_state": {"method": "r²SCAN", "program": "dft", "energy_above_hull_meV_per_atom": 107, "magnetic_order": "none"}, "notes_on_the_results": {"notes": ["The plasma frequency is 4.60 eV in the ab plane and 5.40 along c, with a root mean square of 4.88. On their own k-mesh, these sums have 0.51 states per eV and atom at the Fermi level.", "The resistivity times λ is 16.3 × 10⁻¹⁶ Ω m² in the ab plane and 13.6 along c, with a harmonic mean of 15.3.", "The remaining notes are on the crystal's structure and ground state.", "The crystal's relaxation moved far from the starting structure."]}, "run_times": {"this_property": ["r²SCAN single point with band energies, 9 runs (14 atoms, 108 k-points): from 10 s (bands at 32 k-points) to 2.3 min (bands at 1,596 k-points) on 16 vCPUs, summing to 12 min.", "BoltzTraP2, band interpolation and Boltzmann transport, 5 runs (14 atoms, 10 bands): from 6 s (32 irreducible k-points) to 23 s (1,596 irreducible k-points) on 4 vCPUs (AMD EPYC), summing to 63 s.", "Together these used 3.4 vCPU-hours."]}}